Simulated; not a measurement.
{"formula": "GaSe2", "space_group": "P1", "property": "point defect", "of": {"defect": "P on Se's site", "site": ["Se", "1a", 0.4973, 0.8919, 0.2387]}, "method": {"name": "r²SCAN+rVV10 supercell at one k-point, searched from several starting structures in PBEsol, corrected for its size, and set against HSE06's band edges", "program": "VASP 6.6.1, with our DFT code for the band edges and the permittivity, and pydefect 0.10.1 for the correction", "known_error": "Twenty-four acceptors' levels were 0.26 eV from measured ones on average, and mostly too deep; formation energies were 0.5 eV off for Schottky and Frenkel pairs, nearly all in halides, and a like calculation of neutral oxygen vacancies was 0.8 eV off."}, "notes": ["Only the nearest neighbours are listed, so longer bonds may be left out."], "caution": "Some of these results are doubtful; see the notes after them.", "values": {"host_band_gap_eV": 1.6, "stable_charges": [0, -1], "transition_levels": [{"charges": "0/-1", "above_valence_band_eV": 0.14, "below_conduction_band_eV": 1.46, "kind": "shallow acceptor"}], "formation_energy_with_fermi_level_at_valence_band_top_eV": {"0": 1.5, "-1": 1.64}, "formation_energy_with_fermi_level_in_mid_gap_eV": 0.84, "growth_for_these_energies": {"favours_the_defect": "most", "chemical_potentials_from_elements_at_0_K_eV": {"P": -0.35, "Se": 0.0}, "in_equilibrium_with": ["the phases into which the crystal would decompose, in its place", "elemental Se", "solid Ga₂Se₃ from the Materials Project", "solid GaPSe₄ (structure by analogy)"]}}, "structure": {"cell": {"a": 3.849, "b": 6.041, "c": 6.901, "alpha": 69.54, "beta": 87.06, "gamma": 81.91}, "sites": [["Ga", "1a", 0, 0, 0], ["Ga", "1a", 0.324, 0.582, 0.739], ["Se", "1a", 0.1234, 0.9949, 0.6667], ["Se", "1a", 0.4014, 0.4863, 0.4292], ["Se", "1a", 0.4973, 0.8919, 0.2387], ["Se", "1a", 0.8427, 0.4184, 0.9709]], "relaxed_in": "r²SCAN+rVV10", "starting_structure": "a calculated one from the Alexandria database"}, "ground_state": {"method": "r²SCAN+rVV10", "program": "our DFT code", "energy_above_hull_meV_per_atom": 82, "magnetic_order": "none"}, "notes_on_the_results": {"notes": ["Charges from +1 to −1 were calculated, in a supercell of 48 atoms whose images lie 10.6 Å apart. There, at one mean-value k-point, away from Γ, VASP relaxed eleven defect structures with PBEsol, and then, with r²SCAN+rVV10, the best at each charge that the defect held. A relaxation stops, often at its first step in the second functional, once it is predicted to gain under 4 meV more in the first or 8 meV in the second, and that gain is counted. One that runs out of steps may have up to 50 meV left. The size correction (after Kumagai and Oba) uses a static permittivity of 8.3 to 17.6 by axis. Of three sites it is on the one that is lowest at a charge of −1, by 0.56 and 0.89 eV in PBEsol. Its other charges were started only there, and on another site its levels may differ. Of the four sites that Se has, only three were calculated.", "Aligned by the mean electrostatic potential, HSE06's valence-band top lies 0.31 eV below r²SCAN+rVV10's, and its conduction-band bottom 0.25 eV above r²SCAN+rVV10's, whose gap is 1.04 eV with the supercell's settings. Unless it is said below, a deep level stays put while those edges move, so its depth changes by that edge's shift.", "The level (0/−1) is shallow: no deeper state of its hole was found by a search that began in PBEsol, and a hydrogen-like model with a calculated band mass of 1.4 free-electron masses binds it by roughly 0.14 eV.", "At a charge of −1, it has 1 Se at 2.27 Å and 2 Ga at 2.31 to 2.34 Å, where Se had 1 Se at 2.41 Å and 2 Ga at 2.45 to 2.48 Å.", "These energies put the crystal 82 meV per atom above its competing phases of other formulas, so it is taken as level with them, which narrows the chemical potentials' range or fixes them.", "With the Fermi level at the valence-band top, the formation energy is 1.63 eV at a charge of +1. By these runs that charge is never stable, and in a larger cell the defect may not keep it.", "No growth is in equilibrium with so unstable a crystal. Its own atoms' chemical potentials are on average 0.08 eV higher than those that are used, and one element's may be many times that, which would shift the formation energies, but not the levels.", "The remaining notes are on the crystal's structure and ground state.", "At its size, the gap in r²SCAN+rVV10 is typically 20 to 40% too narrow, by our tests, and can be under half the real one."]}, "run_times": {"this_property": ["Our DFT code, r²SCAN single point, 2 runs (6 atoms): 13 s (72 k-points) and 30 s (280 k-points) on 4 vCPUs (AMD EPYC).", "Our DFT code, r²SCAN single point with band energies, 3 runs (6 atoms, 72 k-points): from 17 s (bands at 75 k-points) to 27 s (bands at 216 k-points) on 4 vCPUs (AMD EPYC), summing to 66 s.", "Our DFT code, HSE06 single point with band energies (6 atoms, 112 k-points, bands at 4 k-points): 2.2 min on 16 vCPUs (AMD EPYC).", "Our DFT code, r²SCAN single point with band energies (6 atoms, 144 k-points, bands at 4 k-points): 24 s on 4 vCPUs (Intel Xeon).", "Our DFT code, r²SCAN DFPT Γ-point phonons, permittivity and Born charges with their ground state (6 atoms, 160 k-points, 576-point k-mesh for the density and further k-points of its own for the field's response): 1.9 min on 16 vCPUs (AMD EPYC).", "pydefect, finite-size charge corrections, 10 runs: 2 to 3 s each on 4 vCPUs (AMD EPYC), summing to 21 s.", "Its runs, timed or not, include those on the perfect crystal, and any on an element, but not those behind its hull of competing phases."]}}